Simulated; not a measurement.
{"formula": "Cu(NO3)2", "space_group": "P-1", "property": "band gap", "method": {"name": "HSE06, without phonons or spin–orbit coupling", "program": "dft", "known_error": "In our tests on nine magnetic oxides of copper, HSE06's gap was always wider than the measured one, by 1.4 eV on average."}, "notes": ["The least direct gap is taken within one spin.", "HSE06's band edges were sought on its k-mesh, at points where the ground state's bands lie at or near their edges, and where its own levels pointed to a narrower gap. So a place that symmetry doesn't fix is usually taken from those bands, and is only rough.", "Excitations within a partly filled d shell can absorb light far below this gap.", "Coordinates of k are in the reciprocal axes of the conventional cell.", "The remaining notes are on the crystal's structure and ground state.", "r²SCAN+rVV10 can choose the wrong magnetic order, or give one to a crystal that really has none."], "caution": "The crystal's structure or ground state is in some doubt; see the notes after the results.", "structure": {"cell": {"a": 4.523, "b": 4.753, "c": 4.955, "alpha": 93.61, "beta": 90.5, "gamma": 117.87}, "sites": [["Cu", "1a", 0, 0, 0], ["N", "2i", 0.3404, 0.6728, 0.7631], ["O", "2i", 0.0661, 0.6841, 0.7661], ["O", "2i", 0.3398, 0.4144, 0.7466], ["O", "2i", 0.3901, 0.066, 0.2283]], "relaxed_in": "r²SCAN+rVV10", "starting_structure": "a calculated one from the Alexandria database"}, "values": {"band_gap_eV": 3.35, "gap_type": "indirect", "valence_top_at": "zone-boundary point k = (0, 0.5, 0)", "conduction_bottom_at": "near k = (−0.5, 0.2, 0.5)", "least_direct_gap_eV": 3.45, "least_direct_gap_at": "near k = (0.33, −0.6, 0)", "sizes_of_the_largest_moments_within_atomic_spheres_μB": {"Cu": 0.77}}, "ground_state": {"method": "r²SCAN+rVV10", "program": "dft", "energy_above_hull_meV_per_atom": 7, "band_gap_eV": 0.94, "magnetic_order": "ferromagnetic", "kind_of_order_is_decided_in_this_method": false}, "notes_on_the_results": {"notes": ["Both edges belong to the minority spin.", "The remaining notes are on the crystal's structure and ground state.", "The crystal lies 7 meV per atom above another structure of this formula, one from the Materials Project in space group Pmn2_1.", "The magnetic order is undecided, since the lowest states are too close to rank with confidence."]}, "run_times": {"this_property": ["HSE06 single point with band energies (9 atoms, 90 k-points, bands at 8 k-points, spin-polarised): 22 s on 16 vCPUs (AMD EPYC)."]}}